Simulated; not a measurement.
{"formula": "URuSb2", "space_group": "P4/nmm", "property": "Bader charges", "method": {"name": "r²SCAN, with Bader's analysis of the density", "program": "our DFT code", "known_error": "In our tests on over 100 crystals, our DFT code's and VASP's mean charges of an element differed by 0.01 e in the median, and by about 0.3 e at most, in perchlorates, where our DFT code's match a calculation with all the electrons."}, "notes": ["Sites are numbered by element in the order of the structure's list, and are given only where an element's atoms differ by 0.05 e or more.", "A Bader charge is not an oxidation state: in a salt it's usually smaller, and in an alloy it also counts how the atoms share the space.", "Our own script averages the atoms' charges, and gives any maximum of the density on a bond between two like atoms of a non-metal or metalloid to those atoms.", "Electrons between the atoms, as in an electride, count as an atom's unless the density has a maximum there.", "The values leave out spin–orbit coupling.", "The remaining notes are on the crystal's structure and ground state.", "A partly filled 5f shell has several states in r²SCAN, and a calculation can end in one that is up to 0.1 eV per atom above the lowest, with another gap and another ranking of the magnetic orders. In our tests, r²SCAN's volumes for metals with moments on uranium ran from 4% too small to 7% too large.", "DFT can miss strong correlation in the 5f bands of uranium, so the real states at the Fermi level may be quite different.", "r²SCAN can give a metal moments that are too large, or that the real one lacks, and can choose the wrong order."], "caution": "The crystal's structure or ground state is in some doubt; see the notes after the results.", "structure": {"origin_choice": 2, "cell": {"a": 4.405, "c": 9.441}, "sites": [["U", "2c", 0.25, 0.25, 0.2367], ["Ru", "2a", 0.75, 0.25, 0], ["Sb", "2b", 0.75, 0.25, 0.5], ["Sb", "2c", 0.25, 0.25, 0.8416]], "relaxed_in": "r²SCAN", "starting_structure": "a calculated one from the Materials Project"}, "values": {"mean_charges_e": {"U": 1.49, "Ru": -0.69, "Sb": -0.4}, "charges_of_unlike_sites_e": {"Sb1": -0.52, "Sb2": -0.28}, "mean_basin_volumes_Å3": {"U": 21.3, "Ru": 18.3, "Sb": 26.0}}, "ground_state": {"method": "r²SCAN", "program": "our DFT code", "energy_above_hull_meV_per_atom": 0, "magnetic_order": "antiferromagnetic"}, "notes_on_the_results": {"notes": ["The remaining notes are on the crystal's structure and ground state.", "The ground state's moments on uranium are the spins alone, without the orbital moments that spin–orbit coupling brings. The real moments on uranium, and their order, may be quite different, and in many such metals they vanish."]}, "run_times": {"this_property": ["Our DFT code, r²SCAN single point with Bader charges (8 atoms, 486 k-points, spin-polarised): 5.2 min on 4 vCPUs (AMD EPYC)."]}}